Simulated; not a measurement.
{"formula": "TlMn3S5", "space_group": "P-1", "property": "relaxed structure and formation energy", "method": {"name": "r²SCAN", "program": "our DFT code", "known_error": "On magnetic metals in our tests, it missed measured formation enthalpies by 0.08 eV per atom and volumes by 2% on average. Its competing phases and elements may have used any of our builds. Put on one zero, their energies agreed within 0.13 meV per atom in nine of ten, but about one magnetic run in fifty ended in another state."}, "notes": ["A learned potential took the relaxation's first steps, and DFT finished it. No distortion of lower symmetry was looked for, except any that an order of spins or orbitals brings, so the crystal may be unstable against one.", "The values with spin–orbit coupling rest on a further run, with no atom moved and the spins started along c. All the others leave it out. In our tests on six compounds, our DFT code and VASP differed by 0.01 eV per atom on average in the coupling's effect on the formation energy.", "The hull is built from a list of measured and predicted phases of these elements, in the same method. Most of those were relaxed by a learned potential and then loosely by DFT, which in a few left the potential's cell as it was.", "In our tests the cohesive energies of 22 transition metals missed by 0.4 eV per atom on average, and a compound carries its elements' errors in proportion.", "Without spin–orbit coupling, which lowers free atoms of Tl, Pb, Bi and Po, the cohesive energy is too high.", "The states at the Fermi level are averaged over about 0.1 eV.", "A label such as Mn1 counts that element's sites, in the structure's order.", "The formation energy is relative to hcp Tl, antiferromagnetic δ-Mn (lower in r²SCAN than its usual form) and orthorhombic S₈.", "Without a U, r²SCAN can turn an insulating sulfide or selenide with moments into a metal, as r²SCAN did GaV₄S₈ in our tests, though most such metals had no gap in HSE06 either.", "r²SCAN can give a metal moments that are too large, or that the real one lacks, and can choose the wrong order.", "r²SCAN's large moments on Mn made several metals' volumes over 5% too large in our tests."], "caution": "Some of these results are doubtful; see the notes after them.", "structure": {"cell": {"a": 3.579, "b": 10.014, "c": 10.785, "alpha": 106.81, "beta": 97.05, "gamma": 98.84}, "sites": [["Tl", "2i", 0.0473, 0.8375, 0.3215], ["Mn", "1a", 0, 0, 0], ["Mn", "1h", 0.5, 0.5, 0.5], ["Mn", "2i", 0.2148, 0.7569, 0.7243], ["Mn", "2i", 0.2542, 0.5593, 0.8919], ["S", "2i", 0.0994, 0.504, 0.6552], ["S", "2i", 0.1251, 0.2642, 0.1018], ["S", "2i", 0.3701, 0.2413, 0.4245], ["S", "2i", 0.3705, 0.6135, 0.1229], ["S", "2i", 0.4345, 0.0003, 0.8468]], "relaxed_in": "r²SCAN", "before_relaxation": {"source": "a calculated one from the Open Quantum Materials Database", "space_group": "C2/m", "cell": {"a": 19.539, "b": 3.412, "c": 11.906, "beta": 123.12}, "sites": [["Tl", "4i", 0.2443, 0, 0.3345], ["Mn", "2a", 0, 0, 0], ["Mn", "2c", 0, 0, 0.5], ["Mn", "4i", 0.3336, 0, 0.1126], ["Mn", "4i", 0.4986, 0, 0.737], ["S", "4i", 0.0831, 0, 0.4127], ["S", "4i", 0.0833, 0, 0.8974], ["S", "4i", 0.2467, 0, 0.8778], ["S", "4i", 0.4199, 0, 0.352], ["S", "4i", 0.4245, 0, 0.8411]]}}, "values": {"formation_energy_eV_per_atom": -0.84, "energy_above_hull_meV_per_atom": 0, "cohesive_energy_eV_per_atom": 3.79, "band_gap_eV": 0.0, "states_at_fermi_level_per_eV_per_atom": 0.12, "unenhanced_sommerfeld_coefficient_mJ_per_K2_per_mol_of_atoms": 0.29, "density_g_per_cm3": 4.89, "volume_Å3_per_atom": 19.99, "magnetic_order": "antiferromagnetic", "kind_of_order_is_decided_in_this_method": true, "net_moment_μB_per_formula_unit": 0.0, "formation_energy_with_spin_orbit_eV_per_atom": -0.823, "band_gap_with_spin_orbit_eV": 0.0, "states_at_fermi_level_with_spin_orbit_per_eV_per_atom": 0.13, "dimensions_of_bonding": 3, "is_polar": false, "nearest_neighbours_Å": {"Mn–S": 2.32, "Tl–S": 3.1}, "neighbours": {"Tl": "7 S at 3.10 to 3.58 Å and 2 Tl at 3.58 Å [1 more S at 3.82 Å]", "Mn1 and Mn2": "6 S at 2.33 to 2.54 Å [MnS₆ octahedron, angles 84 to 96°]", "Mn3": "6 S (5 at 2.32 to 2.48 and 1 at 2.90 Å) and 1 Mn at 3.05 Å [MnS₆ octahedron, uneven bonds, angles 80 to 103°]", "Mn4": "6 S at 2.33 to 2.60 Å and 1 Mn at 3.05 Å [MnS₆ octahedron, uneven bonds, angles 85 to 94°]", "S1": "4 Mn at 2.33 to 2.54 Å and 1 Tl at 3.47 Å", "S2": "5 Mn at 2.38 to 2.90 Å", "S3 and S5": "3 Mn at 2.32 to 2.48 Å and 2 Tl at 3.27 to 3.58 Å", "S4": "3 Mn (1 at 2.33, 1 at 2.36 and 1 at 2.57 Å) and 2 Tl at 3.10 and 3.12 Å"}, "shortest_distances_of_other_pairs_Å": {"Tl–Mn": 3.88}, "lowest_mixture_of_other_formulas": [{"formula": "TlMn4S8", "space_group": "R-3m", "share_of_atoms": 0.619, "formation_energy_eV_per_atom": -0.769, "structure_is_from": "Alexandria"}, {"formula": "MnS", "space_group": "F-43m", "share_of_atoms": 0.286, "formation_energy_eV_per_atom": -1.12, "structure_is_from": "the Materials Project"}, {"formula": "Tl2S", "space_group": "P3", "share_of_atoms": 0.095, "formation_energy_eV_per_atom": -0.436, "structure_is_from": "the Materials Project"}], "energy_above_that_mixture_meV_per_atom": -3}, "notes_on_the_results": {"notes": ["The crystal's relaxation began in space group C2/m with 18 atoms in the primitive cell, and didn't keep that symmetry.", "Through its 7 S, Tl shares faces with 2 Tl and 1 Mn, edges with 4 Mn, and corners with 11 Mn. Through its 6 S, each Mn shares faces with 0 to 1 Tl and 0 to 1 Mn, edges with 0 to 4 Tl and 4 to 6 Mn, and corners with 0 to 5 Tl and 2 to 6 Mn (Mn–S–Mn 126 to 134°).", "The MnS in the mixture lies 45 meV per atom below its usual form, which is in space group Fm-3m (COD 9008675).", "Another structure of this formula, one built by analogy with a form of TlCr₃S₅, in space group C2/m, lies 8 meV per atom above the crystal.", "Against the structure on which the magnetic orders were first compared, the lowest one's relaxation strains the crystal by up to 3.2% and shifts atoms by up to 0.22 Å."]}, "run_times": {"relaxation_and_ground_state": ["The learned potential PET-OMat, first guess at the structure, which DFT may not use (18 atoms): 12 s on 4 vCPUs (Intel Xeon).", "Our DFT code, r²SCAN single point (18 atoms, 40 k-points, spin-polarised): 47 s on 4 vCPUs (Intel Xeon).", "Our DFT code, r²SCAN single point, 29 runs (spin-polarised, light settings): from 6 s (18 atoms, 144 k-points) to 84 s (36 atoms, 72 k-points) on 16 vCPUs, summing to 12 min.", "Our DFT code, r²SCAN relaxation, 9 runs (spin-polarised): from 37 s (36 atoms, 54 k-points, 10 steps) to 9.3 min (36 atoms, 54 k-points, 11 steps) on 16 vCPUs, summing to 20 min.", "Our DFT code, r²SCAN single point with band energies (36 atoms, 160 k-points, bands at 214 k-points, spin-polarised): 2.9 min on 16 vCPUs (Intel Xeon).", "Our DFT code, r²SCAN single point with density of states (36 atoms, 36 k-points, 288-point k-mesh for the density of states, spin-polarised): 1.9 min on 16 vCPUs (Intel Xeon).", "Our DFT code, r²SCAN+SOC single point with density of states (36 atoms, 36 k-points, 288-point k-mesh for the density of states): 9.1 min on 16 vCPUs (Intel Xeon).", "Together these used 12 vCPU-hours."]}}